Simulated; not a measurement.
{"step": "HCOOH* → COOH* + H*", "covered_by": "PF3*, 3 in the cell, or 2.9 a nm²", "face": "Ru(0001)", "about": "Part of a network of reactions for the thermal atomic layer deposition of Ru on itself. The slab was cut from the crystal at rev-vdW-DF2's lattice (a = 2.711, c = 4.276 Å), and is 6.4 Å thick, with its lowest 50% of atoms held. In rev-vdW-DF2's tests of this slab with Cl, CO and an adatom, a finer k-mesh than the energies' moved an energy of adsorption by up to 0.01 eV (0.5%), a wider cell (where the site was the same) by 0.01 eV (0.6%), and more held layers by 0.07 eV (3.3%), where the percentages are of those energies' mean size.", "method": "Plane-wave PAW DFT in our DFT code. rev-vdW-DF2 made the structures and vibrations, from starts that learned potentials proposed, and r²SCAN+rVV10, optB88-vdW and RPBE are single points on those structures. optB88-vdW is close kin to rev-vdW-DF2, so their agreement shows little. RPBE has no dispersion, so it binds large fragments too weakly, to the slab and to each other. A star marks what is adsorbed. Energies are electronic, with no zero-point energy unless they say so. PET-MAD ran with D3 dispersion. The slab is Ru64, with its lowest 32 atoms held, in a cell of 1.02 nm² by 22.5 Å, with a dipole correction. Its k-mesh is 2×2 shifted for structures and 3×3 shifted for energies, which are extrapolated from a Gaussian smearing of 0.2 eV. Each energy had a search for lower electronic states. rev-vdW-DF2's also tested for a magnet, and the other methods have spin only where it found one. In a bond or a structure the slab's atoms are marked (s) and the layer's (l), and z is from the slab's highest atom under the layer alone. Atoms count as bonded within 1.22 times the sum of their covalent radii plus 0.1 Å, and hollows of different stacking aren't told apart. Wavenumbers are with the slab held still, so by the reduced mass the stretch of a bond to one of its atoms is too low, by up to about half where that atom is much the lighter. The layer is held still too, so the stretch of a heavy atom's bond to one of its light atoms can be several times too low. The layer's copies are spectators, and whatever the equation names is added to them. Every structure has that same count, which stay whole on the slab but are arranged anew, and its energy is taken against the layer alone, as its own search arranged it, which needn't be the lowest way. What is added can squeeze the spectators into the rest of a small cell, which can cost more than on a wide face at this coverage. Only a metal atom that is added, bare or in a complex, may bond to spectators, and not if one of its ligands is their like. Any other bond to one counts as another species, and so as another step. Whether such a layer would form, or last at a process's temperature, isn't tested here. Each reactant and product is at its lowest found, in a cell of its own with the whole layer.", "the_layer_alone_in_rev-vdW-DF2": {"copies_by_their_bonds": {"P to 1 Ru": 3}}, "search": "The learned potential PET-MAD began 18 scans and 40 guesses with the bonds half made, tried tops in 64 further arrangements of the spectators, and refined the lowest. DFT tried 3 of its lowest paths, and a lower one may exist. Moves between sites, of the spectators too, are taken to be faster than the step.", "known_errors": ["Against 15 barriers of small molecules on Ru, Rh, Ir and NiAl, derived from measurements (three are those of functionals that match molecular beams, one of them RPBE), the mean absolute error was 0.41 eV (46% of the mean size) in rev-vdW-DF2, 0.50 (55%) in r²SCAN+rVV10, 0.35 (39%) in optB88-vdW and 0.16 (18%) in RPBE. On average rev-vdW-DF2 put the 7 from the gas 0.56 eV (77%) too low, the 5 splittings on the surface 0.29 eV (31%) too low and the 3 recombinations 0.28 eV (22%) too high. In rev-vdW-DF2, 29 differences between them of over 0.2 eV (0.87 on average) were 58% off, and 86% had the right sign. So rev-vdW-DF2 missed our pass mark (0.2 eV and 25%, with differences under 50% off and 85% right in sign). RPBE met it. Trends between faces are barely tested. No measured case had a halogen, a precursor or a large ligand, or was on Mo or a silicide.", "That check is of clean faces. Among spectators only two values were checked, water's binding among O on Ru and CO's barrier to burning among O on Rh (with 0.44 of a layer, against the measured 0.5), and the mean absolute error was 0.18 eV (20% of the mean size) in rev-vdW-DF2, 0.33 (37%) in r²SCAN+rVV10, 0.18 (21%) in optB88-vdW and 0.27 (30%) in RPBE. These are too few for a pass.", "A lower arrangement may exist. A fragment that is no step's reactant has seldom had such a start.", "Of 161 random states and tops on covered faces, a search twice as long from another seed found one lower by over 0.1 eV for 29 (18%), by 1.12 eV at most, and only a higher one for 25. It found one for 1 of the 2 that had none.", "In 14 random cases with no spin in the narrower cells, VASP's r²SCAN+rVV10 gave the saddles' heights over their two ends within 0.008 eV of this program's on average (1.0% of their mean size), and 0.04 eV at worst."], "outcome": "The top is a saddle that was converged on DFT's forces, with a negative curvature along its mode. DFT relaxations from its two sides gave the structures before and after it. Those could stop at 0.05 eV/Å, so either may be a shelf and no true minimum.", "top_above_the_reactants_eV": {"covered": {"rev-vdW-DF2": 0.35, "r²SCAN+rVV10": 0.22, "optB88-vdW": 0.48, "RPBE": 0.72, "range": "0.50 eV, 113% of their mean size (0.26 eV without RPBE)"}, "clean": {"rev-vdW-DF2": 0.22, "r²SCAN+rVV10": 0.06, "optB88-vdW": 0.34, "RPBE": 0.55}}, "top_above_the_free_molecule_eV": {"covered": {"rev-vdW-DF2": -0.6, "r²SCAN+rVV10": -0.92, "optB88-vdW": -0.54, "RPBE": 0.52, "range": "1.44 eV, 223% of their mean size (0.38 eV without RPBE)", "signs": "differ, but only by RPBE's"}, "clean": {"rev-vdW-DF2": -0.62, "r²SCAN+rVV10": -0.96, "optB88-vdW": -0.52, "RPBE": 0.36}}, "top_above_the_products_eV": {"covered": {"rev-vdW-DF2": 0.97, "r²SCAN+rVV10": 0.94, "optB88-vdW": 1.0, "RPBE": 1.12, "range": "0.18 eV, 18% of their mean size (0.06 eV without RPBE)"}, "clean": {"rev-vdW-DF2": 0.96, "r²SCAN+rVV10": 0.91, "optB88-vdW": 0.98, "RPBE": 1.09}}, "reaction_energy_eV": {"covered": {"rev-vdW-DF2": -0.62, "r²SCAN+rVV10": -0.72, "optB88-vdW": -0.52, "RPBE": -0.4, "range": "0.32 eV, 57% of their mean size (0.20 eV without RPBE)", "signs": "agree"}, "clean": {"rev-vdW-DF2": -0.73, "r²SCAN+rVV10": -0.86, "optB88-vdW": -0.64, "RPBE": -0.55}}, "rise_of_the_top_from_the_clean_face_eV": {"rev-vdW-DF2": 0.01, "r²SCAN+rVV10": 0.04, "optB88-vdW": -0.02, "RPBE": 0.15, "range": "0.17 eV, of values near zero (0.06 eV without RPBE)", "signs": "too near zero to tell"}, "rates": {"about": "By transition-state theory, at kT/h over the highest in free energy of the top and the two sides, with no tunnelling, diffusion or count of equivalent paths. Where two fragments meet, a constant is per site, and is to be multiplied by both coverages. The adsorbate's atoms vibrate harmonically on a rigid slab, with imaginary modes and those under 50 cm⁻¹ raised to that, which understates the entropy of what is loosely bound. They leave out the layer's own vibrations and the entropy of its arrangements.", "°C": [200, 300, 400], "forward": {"rev-vdW-DF2_zero_point_change_to_the_top_eV": -0.14, "rev-vdW-DF2_prefactor_over_the_top_at_300_°C_per_s": "1.2e+12", "log10_rate_constant_per_s": {"rev-vdW-DF2": [9.8, 10.2, 10.5], "r²SCAN+rVV10": [11.2, 11.4, 11.5], "optB88-vdW": [8.4, 9.1, 9.6], "RPBE": [5.9, 7.0, 7.8], "range": [5.3, 4.4, 3.7], "range_without_RPBE": [2.8, 2.3, 1.9]}}, "backward": {"rev-vdW-DF2_zero_point_change_to_the_top_eV": -0.03, "rev-vdW-DF2_prefactor_over_the_top_at_300_°C_per_s": "4.9e+12", "log10_rate_constant_per_s": {"rev-vdW-DF2": [2.6, 4.4, 5.7], "r²SCAN+rVV10": [2.9, 4.7, 5.9], "optB88-vdW": [2.3, 4.2, 5.5], "RPBE": [1.1, 3.1, 4.6], "range": [1.8, 1.6, 1.3], "range_without_RPBE": [0.6, 0.5, 0.4]}}, "from_the_gas": {"about": "Of an ideal gas that is trapped at every collision, and then either leaves or takes this step, on 15 sites a nm². It assumes a free way to where the path begins, which may be a ready hole in the layer, so the real chance may be orders of magnitude lower.", "collisions_per_site_and_s_at_10_Pa": [12000.0, 11000.0, 10000.0], "log10_chance_per_collision_if_the_way_in_is_free": {"rev-vdW-DF2": [0.0, 0.0, -0.1], "r²SCAN+rVV10": [0.0, 0.0, 0.0], "optB88-vdW": [0.0, 0.0, -0.2], "RPBE": [-9.1, -8.2, -7.6], "range": [9.1, 8.2, 7.6], "range_without_RPBE": [0.0, 0.0, 0.2]}}}, "in_rev-vdW-DF2": {"apart": {"HCOOH*": "O to 1 Ru", "H*": "H to 3 Ru", "COOH*": "O to 1 Ru; C to 1 Ru"}, "along_the_path": {"before": {"eV_against_the_top_on_the_structures_mesh": -0.04, "parting_C2–H3_Å": 1.2, "bonded": "O to 1 Ru (×2); C to 2 Ru; H to 1 Ru"}, "top": {"eV_against_the_top_on_the_structures_mesh": 0.0, "parting_C2–H3_Å": 1.39, "bonded": "O to 1 Ru (×2); C to 3 Ru; H to 1 Ru"}, "after": {"eV_against_the_top_on_the_structures_mesh": -0.7, "parting_C2–H3_Å": 2.86, "bonded": "O to 1 Ru; C to 3 Ru; H to 3 Ru"}}, "at_the_top": {"bonds_to_the_slab_Å": {"O1–Ru(s)": [2.18], "C2–Ru(s)": [2.07, 2.38, 2.54], "H3–Ru(s)": [1.74], "O4–Ru(s)": [2.35]}, "own_bonds_Å": {"O1–C2": 1.28, "C2–H3": 1.39, "C2–O4": 1.41, "O4–H5": 0.99}, "bader_charge_e": -0.47, "bader_charges_e": {"O1": -1.08, "C2": 1.05, "H3": -0.0, "O4": -1.04, "H5": 0.6}, "work_function_eV": {"the_layer_alone": 5.68, "with_it": 5.42}, "wavenumbers_cm-1": "464i 90 148 202 257 323 536 664 701 721 905 1178 1343 1692 3450", "to_the_nearest_spectators_Å": ["H5–F(l) 2.02", "O1–P(l) 3.34", "O1–F(l) 4.02"], "structure_Å": "O1 0.00 0.00 2.02; C2 -0.04 -1.21 1.61; H3 1.14 -1.94 1.73; O4 -1.05 -2.01 2.15; H5 -1.63 -1.44 2.72; Ru(s) -0.34 0.43 -0.09; Ru(s) -1.75 -2.00 -0.09; Ru(s) 1.02 -1.97 0.00; F(l) -3.60 -1.22 3.11; P(l) -1.78 2.82 2.19; F(l) 3.63 1.42 3.01"}}, "doubts": ["The barrier to getting through the layer from the gas has no estimate here, and may be what limits this step."], "run_times": ["a search for a fragment's layers with the learned potential PET-MAD (96 atoms): 1,696 s on 16 vCPUs (AMD EPYC).", "anneals by molecular dynamics, and relaxations with a learned potential, and not DFT (76 atoms): 89 s on one shared H100.", "relaxations with a learned potential, and not DFT (76 atoms): 2 s on one shared H100.", "rev-vdW-DF2 relaxation of a slab in our DFT code, 4 runs (76 atoms): 71 to 138 s each on 16 vCPUs (AMD EPYC).", "rev-vdW-DF2 single point on a slab in our DFT code, with a search for lower electronic states, 3 runs (76 to 81 atoms): 54 to 403 s each on 16 vCPUs (AMD EPYC, Intel Xeon).", "a search for a fragment's poses with the learned potential PET-MAD (69 atoms): 489 s on 16 vCPUs (AMD EPYC).", "a search for a step's saddles with the learned potential PET-MAD, 2 runs (69 to 81 atoms): 1,290 to 1,831 s each on 16 vCPUs (AMD EPYC).", "a search for a fragment's poses among spectators with the learned potential PET-MAD (81 atoms): 354 s on 16 vCPUs (AMD EPYC).", "rev-vdW-DF2 search for a saddle and its ends in our DFT code, with the learned potential PET-MAD choosing the steps (81 atoms): 1,055 s on 16 vCPUs (AMD EPYC).", "r²SCAN+rVV10 single point on a slab in our DFT code, with a search for lower electronic states, 2 runs (76 to 81 atoms): 126 to 153 s each on 16 vCPUs (AMD EPYC).", "optB88-vdW single point on a slab in our DFT code, with a search for lower electronic states, 2 runs (76 to 81 atoms): 47 to 49 s each on 16 vCPUs (AMD EPYC).", "RPBE single point on a slab in our DFT code, with a search for lower electronic states, 2 runs (76 to 81 atoms): 32 to 98 s each on 16 vCPUs (AMD EPYC, Intel Xeon).", "rev-vdW-DF2 force constants of an adsorbate by finite differences in our DFT code (81 atoms): 487 s on 16 vCPUs (AMD EPYC)."]}